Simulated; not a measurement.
{"material": "amorphous Al₂O₃", "defect": "Os in place of Al", "method": "These results are calculated by density functional theory, in the hybrid HSE06 unless a key names another functional. The film is modelled by 6 periodic cells, with no surface, which were chosen from 8 for a low energy and a wide gap. First the learned potential PET-MAD-S 1.6 quenched them from the melt at about 60 K/ps, with springs to keep hot anions from pairing. r²SCAN then aged each by keeping whichever of over 100 local disturbances lowered it, and r²SCAN+rVV10 relaxed it to zero stress. Plain r²SCAN then relaxed its atoms once more. Each site is a random Al atom of a cell. The film only relaxes about the defect, and isn't melted or annealed with it, so an impurity that was there during growth may be bonded otherwise. Our plane-wave PAW DFT code relaxed each charge at fixed volume and spin, first in r²SCAN (500 eV) from distorted starts and from the neighbouring charges' structures, and then in HSE06 (450 eV) from the best of those, at the k-point (¼, ¼, ¼), with Γ too for the band edges. Spin–orbit coupling and zero-point motion are left out. Charged cells have Kumagai and Oba's correction, and vertical levels that of Gake et al., both in our own code, with the film's dielectric constants from perturbation theory in r²SCAN, at Γ in one to three of its cells.", "known_error": "In our tests, mostly on vacancies, H and main-group guests in oxides and nitrides, a site's thermodynamic level in HSE06 moved by 0.05 eV in VASP at the same structures (root mean square), by 0.2 in a cell four times as large, and by 0.2 with 60% more starts, which moved a mean of six sites by 0.1. Most hardly moved, and a few by 1 eV or more. Those starts moved HSE06's vertical levels by 0.4 eV, and formation energies in both HSE06 and r²SCAN by 0.2, apart from two sites in Si₃N₄. Where we compared them, HSE06's gaps of such cells lay from about 1.5 eV under measured ones (SiO₂ and AlN) to about 1 over (Nb₂O₅), so whether a level near an edge is in a real film's gap isn't settled.", "check_against_measurements": "In HSE06, eleven vertical levels in amorphous oxides were 0.9 eV from measured absorption, photoemission and detrapping energies (root mean square), which misses our bar of 0.6, though an absorption also has the attraction that these leave out. The error in a change was 1.2 eV, against 2.1 for predicting none. HSE06's thermodynamic levels in two silicate glasses failed against redox potentials in melts: under 80% of pairs were in order, and changes were worse than predicting none. A melt compensates each charge and these cells don't, and the errors follow the defect's charge, by about 1 eV for each unit.", "definitions": "A level is the Fermi level at which two relaxed charges are equal in energy, whatever barrier lies between them. A vertical level keeps the atoms of its first charge, and has no attraction between electron and hole. Each method's edges are its own highest filled and lowest empty levels of the same cell with nothing added. They can be tail states, and they and the film's own traps can lie on the miscoordinated atoms that a fast quench leaves. U is the level at which a charge gains an electron less that at which it loses one. It is given only at sites where every carrier is on or beside the defect, and the spin on the Os changes in both steps with no bond between anions made or broken, so its mean needn't be the difference of the mean levels. A carrier counts as spread if under about half of it lies in a sphere of 15 atoms' volume. So small a cell can't hold a shallow, hydrogen-like state. A state with no unpaired electron is spin-restricted. Each method has its own state of each charge, which is the lowest that it found, except that one with a spread carrier has to be 0.7 eV lower to count, and one with a carrier trapped elsewhere 0.5 eV. Charges that weren't tried can be lower, as the film itself can trap further carriers. A bond is any contact within 0.45 Å of the covalent radii's sum that no third atom bridges at over 80°. Formation energies have the Fermi level at the method's own valence edge, and exchange atoms with hcp Os and fcc Al. They leave out what the glass itself gained, where undoing the defect shows a gain. If the Os held all the change, its formal valence would be the charge plus 3. An atom's spin or share is that in its Voronoi cell.", "charges_tried": ["+3", "+2", "+1", "0", "−1"], "site": "5 of 6", "place_angstrom": [0.09, 2.44, 9.64], "bonds_of_the_Al_that_was_there_in_r2scan": "O at 1.74, O at 1.76, O at 1.79, O at 1.80 Å", "the_host_cells_atoms_by_number_of_bonds_in_r2scan": {"Al": {"4": 24, "5": 18, "6": 2}, "O": {"2": 4, "3": 58, "4": 4}}, "structure_before_relaxing_made_from_the_r2scan_host": {"lattice_angstrom": [[10.76, 0.053, -0.124], [0.053, 10.451, 0.085], [-0.123, 0.085, 10.452]], "positions_angstrom": {"Al1": [5.57, 2.21, 2.63], "Al2": [6.56, 7.58, 10.44], "Al3": [8.26, 2.24, 7.97], "Al4": [1.29, 0.27, 4.81], "Al5": [3.82, 8.8, 1.04], "Al6": [1.55, 2.89, 6.32], "Al7": [9.18, 9.46, 0.87], "Al8": [4.74, 8.93, 8.48], "Al9": [1.46, 7.59, 5.53], "Al10": [5.71, 5.03, 8.74], "Al11": [4.79, 2.95, 6.31], "Al12": [0.52, 2.79, 3.82], "Al13": [7.01, 4.79, 1.19], "Al14": [9.42, 7.19, 7.05], "Al15": [5.37, 8.27, 4.06], "Al16": [2.75, 3.85, 2.06], "Al17": [10.48, 10.25, 8.64], "Al18": [10.44, 5.08, 5.86], "Al19": [2.83, 6.94, 2.74], "Al20": [4.54, 10.47, 5.92], "Al21": [7.46, 10.22, 8.78], "Al22": [10.41, 4.63, 1.31], "Al23": [8.62, 9.51, 6.16], "Al24": [3.4, 6.16, 10.21], "Al25": [3.14, 4.82, 4.74], "Al26": [3.12, 3.59, 9.37], "Al27": [5.78, 2.25, 10.0], "Al28": [2.93, 1.21, 8.31], "Al29": [8.92, 5.18, 9.27], "Al30": [6.13, 7.31, 6.44], "Al31": [8.54, 0.95, 3.16], "Al32": [6.01, 5.14, 3.85], "Al33": [3.06, 6.56, 7.48], "Al34": [6.32, 10.14, 1.97], "Al35": [1.05, 0.19, 1.58], "Al36": [1.97, 8.87, 8.66], "Al37": [7.49, 4.44, 6.65], "Al38": [0.41, 7.01, 9.93], "Al39": [7.26, 1.35, 5.45], "Al40": [3.32, 0.72, 3.01], "Al41": [8.61, 3.69, 3.66], "Al42": [7.81, 7.52, 2.64], "Al43": [0.0, 8.19, 3.4], "O44": [5.49, 1.46, 5.67], "O45": [1.37, 1.04, 3.14], "O46": [6.76, 8.82, 3.2], "O47": [6.01, 1.39, 1.1], "O48": [0.59, 1.65, 5.54], "O49": [2.71, 6.13, 5.79], "O50": [1.42, 7.17, 3.69], "O51": [3.29, 5.27, 3.04], "O52": [8.05, 2.66, 6.27], "O53": [7.42, 4.56, 4.71], "O54": [8.45, 0.11, 4.7], "O55": [7.04, 1.45, 9.08], "O56": [8.14, 3.91, 8.41], "O57": [0.55, 8.76, 9.71], "O58": [2.18, 8.19, 7.05], "O59": [5.66, 6.67, 4.78], "O60": [8.12, 8.06, 0.96], "O61": [2.06, 6.72, 9.09], "O62": [5.58, 8.93, 0.88], "O63": [3.78, 5.03, 8.49], "O64": [10.69, 9.37, 1.88], "O65": [9.83, 6.63, 8.74], "O66": [9.94, 9.14, 7.24], "O67": [5.09, 0.41, 3.1], "O68": [5.96, 3.98, 10.24], "O69": [1.73, 2.61, 9.02], "O70": [7.2, 2.04, 3.66], "O71": [0.63, 9.15, 4.82], "O72": [3.06, 0.19, 4.79], "O73": [4.6, 7.49, 7.51], "O74": [3.69, 2.42, 2.53], "O75": [8.96, 9.92, 9.63], "O76": [0.31, 1.04, 0.32], "O77": [3.44, 9.02, 9.66], "O78": [9.87, 1.58, 8.32], "O79": [6.56, 5.89, 7.41], "O80": [1.49, 0.12, 8.21], "O81": [6.68, 6.2, 2.35], "O82": [2.82, 10.17, 1.64], "O83": [3.09, 4.43, 0.42], "O84": [3.17, 2.38, 6.88], "O85": [5.46, 9.03, 5.64], "O86": [3.96, 8.22, 3.06], "O87": [7.87, 7.94, 6.38], "O88": [8.11, 0.08, 1.75], "O89": [8.69, 4.37, 1.95], "O90": [10.12, 4.03, 10.1], "O91": [0.2, 6.18, 1.0], "O92": [7.58, 5.92, 10.23], "O93": [5.14, 6.53, 10.01], "O94": [4.21, 10.43, 7.67], "O95": [2.98, 7.2, 1.03], "O96": [8.94, 5.47, 6.64], "O97": [10.19, 4.22, 4.36], "O98": [4.72, 4.14, 5.0], "O99": [0.75, 4.2, 7.04], "O100": [7.59, 0.22, 7.0], "O101": [0.03, 6.78, 6.06], "O102": [9.26, 7.51, 3.5], "O103": [5.93, 3.94, 2.46], "O104": [5.82, 3.59, 7.51], "O105": [4.11, 2.1, 9.4], "O106": [0.99, 3.67, 2.22], "O107": [6.44, 8.82, 8.99], "O108": [2.01, 3.51, 4.68], "O109": [9.7, 2.19, 3.15], "Os110": [0.09, 2.44, 9.64]}}, "gap_in_hse06_ev": 5.31, "gap_in_r2scan_ev": 4.22, "levels": [{"charges": "+3/+2", "above_valence_edge_in_hse06_ev": 0.3, "below_conduction_edge_in_hse06_ev": 5.01, "above_valence_edge_in_r2scan_ev": -0.35}, {"charges": "+2/+1", "above_valence_edge_in_hse06_ev": 1.94, "below_conduction_edge_in_hse06_ev": 3.37, "above_valence_edge_in_r2scan_ev": 1.26}, {"charges": "+1/0", "above_valence_edge_in_hse06_ev": 3.31, "below_conduction_edge_in_hse06_ev": 2.0, "above_valence_edge_in_r2scan_ev": 2.46}, {"charges": "0/−1", "above_valence_edge_in_hse06_ev": 3.78, "below_conduction_edge_in_hse06_ev": 1.53, "above_valence_edge_in_r2scan_ev": 2.99}], "vertical_levels": [{"from_charge": "+3", "to_charge": "+2", "above_valence_edge_in_hse06_ev": 1.8, "below_conduction_edge_in_hse06_ev": 3.51}, {"from_charge": "+2", "to_charge": "+3", "above_valence_edge_in_hse06_ev": -1.13, "below_conduction_edge_in_hse06_ev": 6.44, "notes_on_hse06": ["Here it lies within the valence band."]}, {"from_charge": "+2", "to_charge": "+1", "above_valence_edge_in_hse06_ev": 3.09, "below_conduction_edge_in_hse06_ev": 2.22}, {"from_charge": "+1", "to_charge": "+2", "above_valence_edge_in_hse06_ev": 0.76, "below_conduction_edge_in_hse06_ev": 4.55}, {"from_charge": "+1", "to_charge": "0", "above_valence_edge_in_hse06_ev": 4.48, "below_conduction_edge_in_hse06_ev": 0.83}, {"from_charge": "0", "to_charge": "+1", "above_valence_edge_in_hse06_ev": 2.11, "below_conduction_edge_in_hse06_ev": 3.21}, {"from_charge": "0", "to_charge": "−1", "above_valence_edge_in_hse06_ev": 5.85, "below_conduction_edge_in_hse06_ev": -0.54, "notes_on_hse06": ["Here it lies within the conduction band."]}, {"from_charge": "−1", "to_charge": "0", "above_valence_edge_in_hse06_ev": 2.79, "below_conduction_edge_in_hse06_ev": 2.52}], "u_by_charge_in_hse06_ev": {"+2": 1.63, "+1": 1.38, "0": 0.47}, "states_in_hse06": [{"charge": "+3", "unpaired_electrons": 2, "carriers": "on or beside the defect", "lowest_of_the_charges_tried_at_fermi_levels": "below 0.30 eV", "formation_energy_in_r2scan_ev": 5.22, "correction_included_in_hse06_ev": 2.39, "bonds_of_the_added_Os": "O at 1.78, O at 1.89, O at 1.89, O at 1.91, O at 2.00, O at 2.15 Å", "atoms_with_most_spin": [{"atom": "Os110", "spin": 1.27}, {"atom": "O76", "spin": 0.25, "from_the_added_atom_angstrom": 1.9, "bonds": "Al at 1.79, Os at 1.89 Å"}, {"atom": "O69", "spin": 0.14, "from_the_added_atom_angstrom": 1.8, "bonds": "Os at 1.78, Al at 1.89 Å"}], "other_minima": [{"uncorrected_energy_over_this_in_hse06_ev": 0.65, "unpaired_electrons": 4, "carriers": "some trapped elsewhere in the film"}], "unpaired_electrons_tried_in_either_method": [0, 2, 4], "starts": {"HSE06": 2, "r²SCAN": 17}, "largest_force_ev_per_angstrom": 0.028, "relaxed_positions_of_atoms_that_moved_over_0.15_angstrom": {"Al2": [6.35, 7.72, 10.68], "Al3": [8.27, 1.94, 7.91], "Al6": [1.53, 2.66, 6.39], "Al9": [1.29, 7.45, 5.57], "Al11": [4.8, 2.88, 6.48], "Al17": [10.53, 10.08, 8.54], "Al18": [10.29, 4.82, 6.15], "Al22": [10.46, 4.81, 1.44], "Al26": [3.56, 3.6, 9.61], "Al28": [3.14, 0.94, 8.27], "Al29": [8.96, 5.08, 9.04], "Al32": [5.83, 4.99, 4.03], "Al35": [1.02, 0.38, 1.51], "Al37": [7.3, 4.41, 6.54], "Al42": [7.86, 7.57, 2.47], "Al43": [0.05, 8.16, 3.24], "O49": [2.55, 6.0, 5.91], "O56": [8.9, 3.25, 8.93], "O59": [5.64, 6.64, 4.63], "O60": [8.15, 8.12, 0.78], "O62": [5.5, 9.08, 0.89], "O64": [10.72, 9.51, 1.79], "O68": [5.43, 3.88, 10.16], "O69": [1.83, 2.87, 9.36], "O76": [0.24, 1.41, 0.28], "O78": [10.07, 1.39, 8.1], "O79": [6.44, 5.84, 7.26], "O81": [6.65, 6.47, 1.75], "O82": [2.79, 10.31, 1.57], "O84": [3.16, 2.28, 7.01], "O90": [10.48, 4.4, 10.1], "O91": [0.2, 6.39, 1.17], "O92": [7.42, 5.34, 9.88], "O94": [4.33, 10.28, 7.56], "O96": [8.85, 5.17, 7.16], "O97": [10.08, 4.09, 4.59], "O98": [4.67, 4.08, 5.15], "O99": [0.44, 3.67, 7.39], "O100": [7.75, 0.23, 7.05], "O101": [-0.1, 6.51, 6.2], "O104": [5.97, 3.54, 7.59], "O105": [4.09, 1.87, 9.44], "O106": [0.98, 3.8, 2.39], "O108": [1.9, 3.5, 4.88], "Os110": [0.06, 2.72, 9.28]}}, {"charge": "+2", "unpaired_electrons": 3, "carriers": "on or beside the defect", "lowest_of_the_charges_tried_at_fermi_levels": "above 0.30 eV and below 1.94 eV", "formation_energy_in_r2scan_ev": 4.87, "correction_included_in_hse06_ev": 1.25, "bonds_of_the_added_Os": "O at 1.90, O at 1.92, O at 1.94, O at 1.97, O at 1.98, O at 2.18 Å", "atoms_with_most_spin": [{"atom": "Os110", "spin": 2.02}, {"atom": "O76", "spin": 0.25, "from_the_added_atom_angstrom": 1.9, "bonds": "Al at 1.78, Os at 1.90 Å"}, {"atom": "O78", "spin": 0.16, "from_the_added_atom_angstrom": 1.9, "bonds": "Al at 1.82, Al at 1.85, Os at 1.94 Å"}, {"atom": "O90", "spin": 0.16, "from_the_added_atom_angstrom": 2.0, "bonds": "Al at 1.83, Os at 1.97, Al at 1.97 Å"}], "unpaired_electrons_tried_in_either_method": [1, 3], "starts": {"HSE06": 1, "r²SCAN": 11}, "largest_force_ev_per_angstrom": 0.047, "relaxed_positions_of_atoms_that_moved_over_0.15_angstrom": {"Al2": [6.41, 7.65, 10.63], "Al3": [8.27, 1.97, 7.91], "Al6": [1.5, 2.68, 6.39], "Al9": [1.29, 7.46, 5.55], "Al10": [5.81, 5.18, 8.84], "Al11": [4.82, 2.91, 6.51], "Al17": [10.53, 10.1, 8.5], "Al18": [10.28, 4.84, 6.12], "Al22": [10.47, 4.87, 1.4], "Al26": [3.29, 3.56, 9.47], "Al29": [9.0, 5.15, 9.05], "Al32": [5.84, 5.02, 4.03], "Al35": [1.01, 0.4, 1.48], "Al37": [7.31, 4.43, 6.54], "Al42": [7.84, 7.56, 2.47], "Al43": [0.06, 8.11, 3.17], "O49": [2.57, 6.01, 5.91], "O56": [8.84, 3.31, 8.95], "O58": [2.05, 8.1, 7.04], "O60": [8.16, 8.13, 0.8], "O64": [10.72, 9.51, 1.77], "O69": [1.88, 2.53, 9.18], "O76": [0.18, 1.45, 0.31], "O78": [10.01, 1.36, 8.04], "O79": [6.41, 5.85, 7.24], "O81": [6.66, 6.45, 1.77], "O82": [2.79, 10.3, 1.55], "O90": [10.55, 4.5, 10.09], "O91": [0.2, 6.48, 1.22], "O92": [7.5, 5.63, 9.86], "O96": [8.85, 5.21, 7.15], "O97": [10.06, 4.11, 4.56], "O98": [4.68, 4.11, 5.18], "O99": [0.42, 3.7, 7.38], "O101": [-0.1, 6.52, 6.16], "O103": [5.99, 4.06, 2.53], "O104": [6.01, 3.55, 7.63], "O106": [0.98, 3.84, 2.37], "O108": [1.87, 3.53, 4.87], "Os110": [-0.03, 2.73, 9.28]}}, {"charge": "+1", "unpaired_electrons": 2, "carriers": "on or beside the defect", "lowest_of_the_charges_tried_at_fermi_levels": "above 1.94 eV and below 3.31 eV", "formation_energy_in_r2scan_ev": 6.13, "correction_included_in_hse06_ev": 0.4, "bonds_of_the_added_Os": "O at 1.93, O at 1.99, O at 2.00, O at 2.01, O at 2.12, O at 2.25 Å", "atoms_with_most_spin": [{"atom": "Os110", "spin": 1.47}, {"atom": "O69", "spin": 0.14, "from_the_added_atom_angstrom": 1.9, "bonds": "Al at 1.75, Os at 1.93, Al at 1.95 Å"}, {"atom": "O56", "spin": 0.12, "from_the_added_atom_angstrom": 2.0, "bonds": "Al at 1.78, Al at 1.83, Os at 1.99 Å"}], "unpaired_electrons_tried_in_either_method": [0, 2, 4], "starts": {"HSE06": 2, "r²SCAN": 13}, "largest_force_ev_per_angstrom": 0.029, "relaxed_positions_of_atoms_that_moved_over_0.15_angstrom": {"Al2": [6.44, 7.64, 10.61], "Al3": [8.31, 1.99, 7.93], "Al6": [1.51, 2.72, 6.39], "Al9": [1.24, 7.56, 5.54], "Al10": [5.81, 5.18, 8.83], "Al11": [4.82, 2.92, 6.52], "Al18": [10.3, 4.88, 6.12], "Al22": [10.45, 4.83, 1.39], "Al26": [3.29, 3.57, 9.47], "Al29": [9.01, 5.16, 9.06], "Al32": [5.84, 5.02, 4.05], "Al35": [1.01, 0.32, 1.47], "Al37": [7.33, 4.44, 6.56], "Al42": [7.84, 7.56, 2.48], "Al43": [0.03, 7.72, 2.75], "O49": [2.57, 6.04, 5.89], "O51": [3.38, 5.26, 3.17], "O56": [8.84, 3.34, 8.97], "O58": [2.05, 8.07, 7.09], "O60": [8.17, 8.14, 0.82], "O65": [9.79, 6.77, 8.82], "O69": [1.9, 2.52, 9.19], "O76": [0.19, 1.24, 0.24], "O78": [9.99, 1.35, 7.99], "O79": [6.43, 5.87, 7.25], "O81": [6.65, 6.45, 1.77], "O90": [10.53, 4.67, 10.1], "O91": [0.17, 6.54, 1.3], "O92": [7.5, 5.68, 9.87], "O96": [8.87, 5.21, 7.15], "O97": [10.08, 4.14, 4.56], "O98": [4.69, 4.12, 5.19], "O99": [0.48, 3.79, 7.35], "O101": [-0.11, 6.56, 6.16], "O102": [9.29, 7.38, 3.31], "O103": [5.99, 4.07, 2.54], "O104": [6.0, 3.58, 7.63], "O106": [0.98, 3.85, 2.36], "O108": [1.91, 3.53, 4.84], "Os110": [-0.02, 2.74, 9.27]}}, {"charge": "0", "unpaired_electrons": 1, "carriers": "on or beside the defect", "lowest_of_the_charges_tried_at_fermi_levels": "above 3.31 eV and below 3.78 eV", "formation_energy_in_r2scan_ev": 8.59, "bonds_of_the_added_Os": "O at 2.00, O at 2.04, O at 2.06, O at 2.07, O at 2.26, O at 2.29 Å", "atoms_with_most_spin": [{"atom": "Os110", "spin": 0.78}], "unpaired_electrons_tried_in_either_method": [1, 3, 5], "starts": {"HSE06": 2, "r²SCAN": 15}, "largest_force_ev_per_angstrom": 0.017, "relaxed_positions_of_atoms_that_moved_over_0.15_angstrom": {"Al3": [8.37, 2.07, 7.99], "Al6": [1.5, 2.71, 6.4], "Al7": [9.22, 9.58, 0.78], "Al9": [1.25, 7.55, 5.53], "Al10": [5.77, 5.19, 8.82], "Al11": [4.82, 2.91, 6.49], "Al18": [10.3, 4.89, 6.11], "Al22": [10.46, 4.91, 1.41], "Al26": [3.25, 3.54, 9.45], "Al29": [8.99, 5.23, 9.07], "Al32": [5.85, 5.02, 4.03], "Al35": [1.01, 0.33, 1.45], "Al37": [7.33, 4.44, 6.56], "Al38": [0.34, 6.91, 10.02], "Al42": [7.85, 7.59, 2.48], "Al43": [0.04, 7.8, 2.84], "O49": [2.59, 6.02, 5.88], "O51": [3.38, 5.25, 3.16], "O56": [8.77, 3.44, 9.02], "O58": [2.05, 8.06, 7.08], "O60": [8.19, 8.16, 0.83], "O65": [9.73, 6.84, 8.79], "O69": [1.93, 2.48, 9.1], "O76": [0.17, 1.2, 0.23], "O78": [9.96, 1.32, 7.96], "O79": [6.44, 5.87, 7.26], "O81": [6.66, 6.46, 1.79], "O89": [8.72, 4.53, 1.94], "O90": [10.55, 4.91, 10.1], "O91": [0.17, 6.62, 1.39], "O92": [7.48, 5.81, 9.9], "O96": [8.87, 5.24, 7.13], "O97": [10.07, 4.15, 4.55], "O98": [4.69, 4.11, 5.16], "O99": [0.49, 3.82, 7.32], "O101": [-0.1, 6.57, 6.14], "O102": [9.28, 7.44, 3.36], "O103": [6.0, 4.07, 2.52], "O104": [5.98, 3.59, 7.61], "O105": [4.26, 2.06, 9.34], "O106": [0.98, 3.87, 2.36], "O108": [1.9, 3.53, 4.84], "Os110": [-0.04, 2.79, 9.26]}}, {"charge": "−1", "unpaired_electrons": 2, "carriers": "on or beside the defect", "lowest_of_the_charges_tried_at_fermi_levels": "above 3.78 eV", "formation_energy_in_r2scan_ev": 11.57, "correction_included_in_hse06_ev": -0.01, "bonds_of_the_added_Os": "O at 2.02, O at 2.03, O at 2.04, O at 2.09 Å", "atoms_with_most_spin": [{"atom": "Os110", "spin": 1.67}], "other_minima": [{"uncorrected_energy_over_this_in_hse06_ev": 0.08, "unpaired_electrons": 2}, {"uncorrected_energy_over_this_in_hse06_ev": 0.48, "unpaired_electrons": 4}, {"uncorrected_energy_over_this_in_hse06_ev": 1.12, "unpaired_electrons": 4}], "unpaired_electrons_tried_in_either_method": [0, 2, 4], "starts": {"HSE06": 4, "r²SCAN": 18}, "largest_force_ev_per_angstrom": 0.042, "relaxed_positions_of_atoms_that_moved_over_0.15_angstrom": {"Al3": [8.2, 2.1, 8.01], "Al7": [9.32, 9.59, 0.8], "Al14": [9.48, 7.43, 7.15], "Al17": [10.48, 10.28, 8.93], "Al18": [10.38, 5.04, 6.01], "Al29": [8.88, 5.28, 8.98], "Al35": [0.97, -0.07, 1.62], "Al36": [1.87, 8.77, 8.75], "Al37": [7.37, 4.46, 6.5], "Al38": [0.31, 6.79, 10.01], "Al43": [-0.06, 7.46, 2.83], "O55": [6.89, 1.34, 9.02], "O56": [8.52, 3.52, 9.03], "O57": [0.52, 8.57, 9.82], "O58": [2.06, 8.03, 7.18], "O61": [2.0, 6.53, 9.19], "O64": [10.64, 9.14, 2.04], "O65": [9.67, 6.86, 8.77], "O71": [0.73, 9.17, 5.03], "O75": [8.8, 9.76, 9.54], "O76": [-0.1, 0.33, 0.33], "O77": [3.41, 8.87, 9.67], "O78": [9.81, 1.38, 8.18], "O80": [1.49, 0.05, 8.4], "O90": [10.49, 4.92, 10.0], "O91": [0.16, 6.42, 1.38], "O92": [7.49, 5.9, 10.04], "O96": [8.93, 5.2, 7.04], "O99": [0.96, 4.31, 6.97], "O101": [-0.12, 6.72, 6.11], "O102": [9.21, 7.13, 3.43], "O107": [6.33, 8.76, 8.91], "Os110": [-0.26, 3.02, 9.15]}}]}